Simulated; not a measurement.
{"formula": "Ba2MnMoO6", "space_group": "Fm-3m", "property": "surface energy and band edges", "of": {"face": "(1 1 1)", "termination": "half a plane of Mn, with BaO3 at 1.24 Å beneath it as cut"}, "method": {"name": "r²SCAN+U (U = 1.7 eV on Mn and 2.7 eV on Mo) on a slab, with HSE06 for the band edges that are marked so", "program": "dft", "known_error": "Magnets with a gap are untested, and on ten faces of other crystals ionisation energies were on average 0.8 eV too low in r²SCAN and 0.4 eV off in HSE06, and up to 1.7 and 1.1 too low. No slab in those tests had a U."}, "notes": ["The slab was started in the crystal's magnetic order, and no other was tried at the face.", "The band edges are the crystal's own, and leave out the face's states in the gap.", "The moments are sizes, for each element's outermost atoms, however deep those lie. Each is within a sphere whose radius is about 0.4 of its atom's shortest bond, so a change in that bond at the face changes the value by that alone.", "The cut leaves half of one plane on each side, and a face that ends in a whole plane can have very different values.", "The cut breaks 20.6 Ba–O (2.90 Å) and 10.3 Mn–O (2.18 Å) bonds per nm², for the two new faces together.", "With a U, the d or f electrons at a face may have several states, and no other was sought.", "The slab is bare and stoichiometric. A learned potential (PET-OMat) chose its cut and starting positions, from which r²SCAN+U relaxed it, with its middle held. A reconstruction may have been missed.", "The remaining notes are on the crystal's structure and ground state.", "In our tests on oxides of divalent Mn or Ni, the gap in r²SCAN with a U was mostly too narrow, by up to 1.8 eV.", "r²SCAN+U can choose the wrong magnetic order, or give one to a crystal that really has none."], "structure": {"cell": {"a": 8.202}, "sites": [["Ba", "8c", 0.25, 0.25, 0.25], ["Mn", "4a", 0, 0, 0], ["Mo", "4b", 0.5, 0.5, 0.5], ["O", "24e", 0.2653, 0, 0]], "relaxed_in": "r²SCAN+U (U = 1.7 eV on Mn and 2.7 eV on Mo)", "starting_structure": "a measured one from the Crystallography Open Database", "slab": {"atoms": 120, "thickness_A": 28.4, "surface_cell": {"a": 5.8, "b": 10.05, "gamma": 90.0}}}, "values": {"surface_energy_J_per_m2": 1.02, "ionisation_energy_eV": 3.45, "electron_affinity_eV": 1.91, "ionisation_energy_hse06_eV": 4.01, "electron_affinity_hse06_eV": 1.63, "gap_at_face_eV": 1.25, "filled_surface_states_above_valence_top_eV": 0.17, "empty_surface_states_below_conduction_bottom_eV": 0.12, "tensile_surface_stress_averaged_over_directions_N_per_m": -0.1, "outer_atoms_move_out_from_slab_middle_A": {"Mn": -0.42}, "moment_within_spheres_of_topmost_atoms_μB": {"Mn": 3.72}, "their_moment_within_spheres_in_the_crystal_μB": {"Mn": 4.22}}, "ground_state": {"method": "r²SCAN+U", "program": "dft", "energy_above_hull_meV_per_atom": 0, "magnetic_order": "antiferromagnetic"}, "run_times": {"this_property": ["The learned potential PET-OMat, first guess at the structure, which DFT may not use (20 atoms): 13 s on 4 vCPUs (AMD EPYC).", "The learned potential PET-OMat, screening and relaxations of candidate slabs, 4 runs: from 55 s (at most 96 atoms, 1 face) to 2.7 min (at most 200 atoms, 2 faces) on 16 vCPUs, summing to 6.9 min.", "r²SCAN+U relaxation in a fixed cell, 8 runs (spin-polarised, cell with vacuum): from 54 s (60 atoms, 6 k-points, 4 steps) to 4.8 min (100 atoms, 8 k-points, 7 steps) on 16 vCPUs, summing to 24 min.", "r²SCAN+U single point, 14 runs (spin-polarised): from 7 s (20 atoms, 36 k-points) to 3.5 min (100 atoms, 15 k-points, cell with vacuum) on 16 vCPUs (AMD EPYC), summing to 20 min.", "r²SCAN+U single point, 3 runs (spin-polarised): from 42 s (40 atoms, 24 k-points) to 1.8 min (20 atoms, 135 k-points) on 4 vCPUs, summing to 3.2 min.", "r²SCAN+U single point with band energies, 4 runs (spin-polarised, cell with vacuum): from 3.8 min (100 atoms, 8 k-points, bands at 18 k-points) to 7.2 min (100 atoms, 15 k-points, bands at 18 k-points) on 16 vCPUs (AMD EPYC), summing to 19 min.", "r²SCAN+U single point with band energies (20 atoms, 36 k-points, bands at 1 k-point, spin-polarised): 18 s on 4 vCPUs (AMD EPYC).", "HSE06 single point with band energies (20 atoms, 36 k-points, bands at 1 k-point, spin-polarised): 36 s on 16 vCPUs (AMD EPYC).", "HSE06 single point, 2 runs (80 atoms, spin-polarised, cell with vacuum): 93 min (6 k-points) and 2.3 h (4 k-points) on 32 vCPUs (AMD EPYC).", "HSE06 single point, unfinished, 2 runs (60 atoms, 6 k-points, spin-polarised, cell with vacuum): 5.0 h each on 16 vCPUs (AMD EPYC).", "Together these used 303 vCPU-hours.", "These runs were for 4 cuts of its faces together."]}}